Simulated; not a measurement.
{"fragment": "Ni(CO)4", "formula": "NiC4O4", "covered_by": "CH3*, 3 in the cell, or 3.2 a nm²", "face": "NiAl(110)", "about": "Part of a network of reactions for the thermal atomic layer deposition of NiAl on itself. The slab was cut from the crystal at rev-vdW-DF2's lattice (a = 2.881 Å), and is 6.2 Å thick, with its lowest 50% of atoms held and Al and Ni outermost. In rev-vdW-DF2 it had the lowest surface energy of 8 endings of 5 low-index faces that aren't polar, each in its smallest cell, at chemical potentials midway between those of the film's equilibria with its two neighbouring solids. In rev-vdW-DF2's tests of this slab with Cl, CO and an adatom, a finer k-mesh than the energies' moved an energy of adsorption by up to 0.02 eV (1.2%), a wider cell (where the site was the same) by 0.01 eV (1.1%), and more held layers by 0.04 eV (2.9%), where the percentages are of those energies' mean size.", "method": "Plane-wave PAW DFT in our DFT code. rev-vdW-DF2 made the structures and vibrations, from starts that learned potentials proposed, and r²SCAN+rVV10, optB88-vdW and RPBE are single points on those structures. optB88-vdW is close kin to rev-vdW-DF2, so their agreement shows little. RPBE has no dispersion, so it binds large fragments too weakly, to the slab and to each other. A star marks what is adsorbed. Energies are electronic, with no zero-point energy unless they say so. PET-MAD ran with D3 dispersion. The slab is Al32Ni32, with its lowest 32 atoms held, in a cell of 0.94 nm² by 25 Å, with a dipole correction. Its k-mesh is 2×2 shifted for structures and 3×3 for energies, which are extrapolated from a Gaussian smearing of 0.2 eV. Each energy had a search for lower electronic states. rev-vdW-DF2's also tested for a magnet, and the other methods have spin only where it found one. In a bond or a structure the slab's atoms are marked (s) and the layer's (l), and z is from the slab's highest atom under the layer alone. Atoms count as bonded within 1.22 times the sum of their covalent radii plus 0.1 Å, and hollows of different stacking aren't told apart. Wavenumbers are with the slab held still, so by the reduced mass the stretch of a bond to one of its atoms is too low, by up to about half where that atom is much the lighter. The layer is held still too, so the stretch of a heavy atom's bond to one of its light atoms can be several times too low. The layer's copies are spectators, and whatever the equation names is added to them. Every structure has that same count, which stay whole on the slab but are arranged anew, and its energy is taken against the layer alone, as its own search arranged it, which needn't be the lowest way. What is added can squeeze the spectators into the rest of a small cell, which can cost more than on a wide face at this coverage. Only a metal atom that is added, bare or in a complex, may bond to spectators, and not if one of its ligands is their like. Any other bond to one counts as another species, and so as another step. Whether such a layer would form, or last at a process's temperature, isn't tested here.", "the_layer_alone_in_rev-vdW-DF2": {"copies_by_their_bonds": {"C to 1 Al and 2 Ni": 2, "C to 1 Al": 1}}, "known_errors": ["Against 9 binding energies of H, O and small molecules on Ru, Rh and Ir, derived from measurements, the mean absolute error was 0.33 eV (29% of the mean size) in rev-vdW-DF2, 0.49 (43%) in r²SCAN+rVV10, 0.33 (29%) in optB88-vdW and 0.29 (25%) in RPBE. In rev-vdW-DF2, all of them were too strong. RPBE's error is mostly that of NH₃ and two alkanes, which it binds too weakly or not at all. In rev-vdW-DF2, 7 differences between them of over 0.2 eV (0.61 on average) were 25% off, and 100% had the right sign. So rev-vdW-DF2 missed our pass mark (0.2 eV and 25%, with differences under 50% off and 85% right in sign). Trends between faces are barely tested. No measured case had a halogen, a precursor or a large ligand, or was on Mo or a compound.", "In all 26 whole reactions that were checked against tabulated enthalpies (of metal halides, carbonyls and RuO₄), all four methods put the way from the gaseous precursor to the film too far uphill, by a mean 1.6 to 1.9 eV a molecule (47% to 57% of the mean size). Their spread doesn't show this error, and how it's shared among the steps is unknown.", "That check is of clean faces. Among spectators only two values were checked, water's binding among O on Ru and CO's barrier to burning among O on Rh (with 0.44 of a layer, against the measured 0.5), and the mean absolute error was 0.18 eV (20% of the mean size) in rev-vdW-DF2, 0.33 (37%) in r²SCAN+rVV10, 0.18 (21%) in optB88-vdW and 0.27 (30%) in RPBE. These are too few for a pass.", "A lower arrangement may exist. A fragment that is no step's reactant has seldom had such a start.", "Of 161 random states and tops on covered faces, a search twice as long from another seed found one lower by over 0.1 eV for 29 (18%), by 1.12 eV at most, and only a higher one for 25. It found one for 1 of the 2 that had none.", "In 14 random cases with no spin in the narrower cells, VASP's r²SCAN+rVV10 gave the saddles' heights over their two ends within 0.008 eV of this program's on average (1.0% of their mean size), and 0.04 eV at worst."], "search": "The learned potential PET-MAD relaxed 56 starts, and then 32 changes to the lowest. The starts brought the free molecule down onto the layer or into a hole in it, or took its poses from the clean face, so a lower form may lie behind a barrier. One more had DFT's state on the clean face, held while the spectators settled. Some were set aside, as it broke up (13 starts). Another learned potential relaxed the lowest again. DFT relaxed 5 of the proposed structures.", "reaction": "Ni(CO)4(g) → Ni(CO)4*", "its_energy_eV": {"covered": {"rev-vdW-DF2": -1.85, "r²SCAN+rVV10": -2.28, "optB88-vdW": -1.8, "RPBE": -0.21, "range": "2.07 eV, 135% of their mean size (0.48 eV without RPBE)", "signs": "agree"}, "clean": {"rev-vdW-DF2": -1.73, "r²SCAN+rVV10": -2.12, "optB88-vdW": -1.66, "RPBE": -0.4}}, "rise_from_the_clean_face_eV": {"rev-vdW-DF2": -0.12, "r²SCAN+rVV10": -0.16, "optB88-vdW": -0.13, "RPBE": 0.19, "range": "0.35 eV, 233% of their mean size (0.04 eV without RPBE)", "signs": "differ, but only by RPBE's"}, "entrance": "PET-MAD pressed the molecule through the layer onto the slab and lifted it off in several ways, and DFT relaxed only the highest point of the lowest one or two, with the height of its centre held and springs that keep its bonds from stretching far, which can raise it. A point whose layer then moved by over 0.8 Å is passed over, so the easiest way in may be lower. It lay 4.1 Å from the slab, and at -0.30 eV against the free molecule in rev-vdW-DF2. So no clear barrier over the gas was seen, but the potential may hide one further in.", "in_rev-vdW-DF2": {"bonded": "Ni to 2 Al and 2 Ni; C to 1 Ni (×2)", "bonded_on_the_clean_face": "Ni to 2 Al and 2 Ni; C to 1 Ni (×2)", "bonds_to_the_slab_Å": {"Ni1–Ni(s)": [2.53, 2.53], "Ni1–Al(s)": [2.69, 2.77], "C4–Ni(s)": [1.79], "C8–Ni(s)": [1.79]}, "own_bonds_Å": {"Ni1–C2": 1.81, "C2–O3": 1.15, "Ni1–C4": 2.12, "C4–O5": 1.18, "Ni1–C6": 1.81, "C6–O7": 1.15, "Ni1–C8": 2.12, "C8–O9": 1.18}, "bader_charge_e": -0.97, "bader_charges_e": {"Ni1": 0.22, "C2": 0.91, "O3": -1.11, "C4": 0.72, "O5": -1.12, "C6": 0.92, "O7": -1.1, "C8": 0.72, "O9": -1.12}, "work_function_eV": {"the_layer_alone": 4.3, "with_it": 4.69}, "wavenumbers_cm-1": "45 49 55 80 85 88 104 129 143 169 200 278 296 348 372 398 410 419 427 437 449 475 483 1810 1813 1992 2022", "to_the_nearest_spectators_Å": ["O9–H(l) 2.29", "O9–H(l) 2.65", "O5–H(l) 2.67"], "structure_Å": "Ni1 0.00 0.00 1.67; C2 -1.23 0.87 2.67; O3 -1.96 1.38 3.40; C4 -1.25 -1.71 1.56; O5 -1.66 -2.23 2.54; C6 1.20 -0.85 2.73; O7 1.90 -1.35 3.49; C8 1.21 1.74 1.56; O9 1.56 2.30 2.54; Al(s) -1.57 1.11 -0.21; Al(s) 1.65 -1.17 -0.21; Ni(s) 1.03 1.38 -0.19; Ni(s) -0.95 -1.43 -0.19; H(l) 2.98 3.86 1.67; H(l) 4.11 1.70 2.20; H(l) -0.24 -4.46 2.20"}, "doubts": ["Some of these results are doubtful; see the notes after them."], "notes_on_the_results": {"doubts": ["On PET-MAD 13 of 56 starts of Ni(CO)4* broke up, so it may split where it reaches the slab, as most of those starts put it in a ready hole in the layer. Its state is only the lowest that stayed whole."]}, "run_times": ["a search for a fragment's layers with the learned potential PET-MAD (128 atoms): 3,520 s on 16 vCPUs (AMD EPYC).", "anneals by molecular dynamics, and relaxations with a learned potential, and not DFT (76 atoms): 94 s on one shared H100.", "relaxations with a learned potential, and not DFT, 2 runs (76 to 85 atoms): 1 s each on one shared H100.", "rev-vdW-DF2 relaxation of a slab in our DFT code, 10 runs (76 to 85 atoms): 24 to 468 s each on 16 vCPUs (AMD EPYC, Intel Xeon).", "rev-vdW-DF2 single point on a slab in our DFT code, with a search for lower electronic states, 7 runs (76 to 85 atoms): 26 to 409 s each on 16 vCPUs (AMD EPYC, Intel Xeon).", "a search for a fragment's poses with the learned potential PET-MAD (73 atoms): 738 s on 16 vCPUs (AMD EPYC).", "a search for a fragment's poses among spectators with the learned potential PET-MAD (85 atoms): 804 s on 16 vCPUs (Intel Xeon).", "a search for spectators' places around a held fragment with the learned potential PET-MAD (85 atoms): 68 s on 16 vCPUs (AMD EPYC).", "r²SCAN+rVV10 single point on a slab in our DFT code, with a search for lower electronic states, 4 runs (76 to 85 atoms): 129 to 227 s each on 16 vCPUs (AMD EPYC, Intel Xeon).", "optB88-vdW single point on a slab in our DFT code, with a search for lower electronic states, 4 runs (76 to 85 atoms): 34 to 89 s each on 16 vCPUs (AMD EPYC, Intel Xeon).", "RPBE single point on a slab in our DFT code, with a search for lower electronic states, 4 runs (76 to 85 atoms): 30 to 63 s each on 16 vCPUs (AMD EPYC, Intel Xeon).", "rev-vdW-DF2 force constants of an adsorbate by finite differences in our DFT code, 2 runs (85 atoms): 385 to 521 s each on 16 vCPUs (AMD EPYC, Intel Xeon).", "rev-vdW-DF2 relaxation with a molecule's height held in our DFT code, with the learned potential PET-MAD choosing the steps, 2 runs (85 atoms): 156 to 259 s each on 16 vCPUs (AMD EPYC, Intel Xeon)."]}